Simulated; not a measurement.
{"formula": "Ti4PSe5", "space_group": "C2/m", "property": "plasma frequency and Fermi velocity", "method": {"name": "r²SCAN", "program": "The DFT code and BoltzTraP2 26.3.1", "known_error": "In our tests on 28 metals, its plasma frequencies missed the measured ones by 13% in the median and were mostly too high, most of all in the magnets Fe and FeSn, at 1.7 and 2.6 times the measured."}, "notes": ["BoltzTraP2 interpolated the bands from 14418 irreducible k-points. The sums over the Fermi surface are at 300 K, without spin–orbit coupling. The plasma frequency is Drude's, unscreened. All electrons are taken to have one mean free path λ, which isn't calculated. Correlations that make electrons heavier are left out."], "structure": {"cell": {"a": 15.742, "b": 3.549, "c": 7.282, "beta": 101.92}, "sites": [["Ti", "4i", 0.1568, 0, 0.0761], ["Ti", "4i", 0.5006, 0, 0.2318], ["P", "2a", 0, 0, 0], ["Se", "2c", 0, 0, 0.5], ["Se", "4i", 0.3301, 0, 0.1739], ["Se", "4i", 0.3357, 0, 0.6725]], "relaxed_in": "r²SCAN", "starting_structure": "a calculated one from the Alexandria database"}, "values": {"plasma_frequency_eV": 2.31, "rms_fermi_velocity_1e5_m_per_s": 3.02, "resistivity_times_mean_free_path_1e-16_ohm_m2": 29.9, "lowest_plasma_frequency_eV": 1.35, "highest_plasma_frequency_eV": 2.96, "resistivity_times_mean_free_path_along_best_axis_1e-16_ohm_m2": 18.9, "resistivity_times_mean_free_path_along_worst_axis_1e-16_ohm_m2": 82.2}, "ground_state": {"method": "r²SCAN", "program": "dft", "energy_above_hull_meV_per_atom": 50, "magnetic_order": "none"}, "notes_on_the_results": {"notes": ["The plasma frequency is 2.96 eV along b, 2.31 at 6° from a and 1.35 at 6° from the normal to the ab plane, with a root mean square of 2.31. On their own k-mesh, these sums have 0.45 states per eV and atom at the Fermi level.", "The resistivity times λ is 18.9 × 10⁻¹⁶ Ω m² along b, 28.2 at 5° from a and 82.2 at 5° from the normal to the ab plane, with a harmonic mean of 29.9."]}, "run_times": {"this_property": ["r²SCAN single point with band energies, 24 runs (10 atoms, 240 k-points): from 12 s (bands at 128 k-points) to 57 s (bands at 1,339 k-points) on 16 vCPUs (AMD EPYC), summing to 12 min.", "BoltzTraP2, band interpolation and Boltzmann transport, 4 runs (10 atoms, 8 bands): from 2 s (128 irreducible k-points) to 23 s (2,269 irreducible k-points) on 4 vCPUs (AMD EPYC), summing to 32 s.", "BoltzTraP2, band interpolation and Boltzmann transport, 2 runs (10 atoms, 8 bands): 1.9 min (6,697 irreducible k-points) and 13 min (14,418 irreducible k-points) on 32 vCPUs (AMD EPYC).", "Together these used 11 vCPU-hours."]}}